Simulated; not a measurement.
{"formula": "CdO", "space_group": "Fm-3m", "property": "point defect", "of": {"defect": "interstitial Li"}, "method": {"name": "r²SCAN supercell at one k-point, searched from several starting structures in PBEsol, corrected for its size, and set against HSE06's band edges, with the energies of the states that are stable or nearly so from a larger supercell of 128 atoms", "program": "VASP 6.6.1, with our DFT code for the band edges and the permittivity, and pydefect 0.10.1 for the correction", "known_error": "This sort of defect wasn't checked systematically, but donors' levels deeper than 0.1 eV were 0.4 eV from measured ones on average, and anion vacancies' 0.6 eV; formation energies were 0.5 eV off for Schottky and Frenkel pairs, nearly all in halides, and a like calculation of neutral oxygen vacancies was 0.8 eV off; those tests had no larger supercell and no host whose gap r²SCAN closes."}, "notes": ["The remaining notes are on the crystal's structure and ground state.", "The gap of an oxide of Zn, Cd, In or tetravalent Sn in r²SCAN is often half the real one."], "caution": "Some of these results are doubtful; see the notes after them.", "values": {"host_band_gap_eV": 0.9, "stable_charges": [1, 0], "transition_levels": [{"charges": "+1/0", "above_valence_band_eV": 0.89, "below_conduction_band_eV": 0.01, "kind": "shallow donor"}], "formation_energy_with_fermi_level_at_valence_band_top_eV": {"+1": -0.27, "0": 0.62}, "formation_energy_with_fermi_level_in_mid_gap_eV": 0.18, "growth_for_these_energies": {"favours_the_defect": "most", "chemical_potentials_from_elements_at_0_K_eV": {"Li": -1.72}, "in_equilibrium_with": ["elemental Cd", "solid Li₂CdO₂ from OQMD"]}}, "structure": {"cell": {"a": 4.706}, "sites": [["Cd", "4a", 0, 0, 0], ["O", "4b", 0.5, 0.5, 0.5]], "relaxed_in": "r²SCAN", "starting_structure": "a measured one from the Crystallography Open Database"}, "ground_state": {"method": "r²SCAN", "program": "our DFT code", "energy_above_hull_meV_per_atom": 0, "magnetic_order": "none"}, "notes_on_the_results": {"notes": ["Charges from +1 to −1 were calculated, in a supercell of 54 atoms whose images lie 10.0 Å apart. There, at one mean-value k-point, away from Γ, VASP relaxed four defect structures with PBEsol, and then, with r²SCAN, the best at each charge that the defect held. A relaxation stops, often at its first step in the second functional, once it is predicted to gain under 4 meV more in the first or 8 meV in the second, and that gain is counted. One that runs out of steps may have up to 50 meV left. The size correction (after Kumagai and Oba) uses a static permittivity of 17.4. That permittivity may not be converged.", "Aligned by the mean electrostatic potential, HSE06's valence-band top lies 0.71 eV below r²SCAN's, and its conduction-band bottom 0.13 eV above r²SCAN's, whose gap is 0.06 eV with the supercell's settings. Unless it is said below, a deep level stays put while those edges move, so its depth changes by that edge's shift.", "With r²SCAN, VASP also relaxed the states that are stable or nearly so in a larger supercell, of 128 atoms whose images lie 13.3 Å apart, and corrected them likewise. That changed their energies by −0.09 eV at +1. The results include those changes, while the structures and any other state's energy are the first cell's. Counting from the valence-band top, the first cell alone gave (+1/0) shallow, under 0.01 eV from the conduction-band bottom by a hydrogen-like model.", "The level (+1/0) is shallow: no deeper state of its electron was found by a search that began in PBEsol, and a hydrogen-like model with a calculated band mass of 0.15 free-electron masses binds it by under 0.01 eV.", "At a charge of +1, it has 4 O at 1.93 Å and 4 Cd at 2.29 Å.", "From its element at 0 K, whatever else that would form, it costs 1.72 eV less.", "O₂ is taken as no richer than at 1000 K and 1 bar, and all else is at 0 K. With the Fermi level less than 0.27 eV above the valence-band top its energy is below zero, so it would form until it had pushed the Fermi level back.", "With so narrow a gap in r²SCAN the bands are far from parabolic, so the band mass is rough, and so is a shallow level's depth. Only the nearest neighbours are listed, so longer bonds may be left out.", "The remaining notes are on the crystal's structure and ground state.", "Learned potentials relaxed some other structures of this formula and put them higher, and DFT didn't calculate them, so one may still be lower."]}, "run_times": {"this_property": ["Our DFT code, r²SCAN single point, 2 runs (2 atoms): 4 s (7×7×7 k-mesh) and 4 s (11×11×11 k-mesh) on 4 vCPUs (AMD EPYC).", "Our DFT code, r²SCAN single point with band energies, 3 runs (2 atoms): from 6 s (10×10×10 k-mesh, bands at 5 k-points) to 7 s (10×10×10 k-mesh, bands at 146 k-points) on 4 vCPUs (Intel Xeon), summing to 19 s.", "Our DFT code, HSE06 single point (2 atoms, 8×8×8 k-mesh): 4 s on 16 vCPUs (AMD EPYC).", "Our DFT code, r²SCAN DFPT Γ-point phonons, permittivity and Born charges with their ground state (2 atoms, 10×10×10 k-mesh, further k-points of its own for the field's response): 27 s on 4 vCPUs (Intel Xeon).", "pydefect, finite-size charge corrections, 5 runs: 2 to 3 s each on 4 vCPUs, summing to 11 s.", "Its runs, timed or not, include those on the perfect crystal, and any on an element, but not those behind its hull of competing phases."]}}